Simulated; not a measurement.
{"formula": "SrHgZnF6", "space_group": "P-31c", "property": "relaxed structure and formation energy", "method": {"name": "r²SCAN", "program": "dft", "known_error": "On oxides and halides in our tests, it missed measured formation enthalpies by 0.07 eV per atom and volumes by 1% on average. Its competing phases and elements may have used any of our builds. Put on one zero, their energies agreed within 0.13 meV per atom in nine of ten, but about one magnetic run in fifty ended in another state."}, "notes": ["A learned potential took the relaxation's first steps, and DFT finished it. No distortion of lower symmetry was looked for, except any that an order of spins or orbitals brings, so the crystal may be unstable against one.", "The values with spin–orbit coupling rest on a further run, with no atom moved. All the others leave it out.", "The hull is built from a list of measured and predicted phases of these elements, in the same method. Most of those were relaxed by a learned potential and then loosely by DFT, which in a few left the potential's cell as it was.", "Our list of phases has no other structure of this formula, so none was compared.", "The gap of a halide in r²SCAN is typically 25 to 35% too narrow, by our tests."], "values": {"formation_energy_eV_per_atom": -2.761, "energy_above_hull_meV_per_atom": 54, "cohesive_energy_eV_per_atom": 3.76, "band_gap_eV": 3.41, "gap_is_direct": false, "least_direct_gap_eV": 3.48, "density_g_per_cm3": 5.49, "volume_Å3_per_atom": 15.72, "magnetic_order": "none", "formation_energy_with_spin_orbit_eV_per_atom": -2.754, "band_gap_with_spin_orbit_eV": 3.35, "least_direct_gap_with_spin_orbit_eV": 3.37, "dimensions_of_bonding": 3, "is_polar": false, "nearest_neighbours_Å": {"Zn–F": 2.03, "Hg–F": 2.3, "Sr–F": 2.44}, "neighbours": {"Sr": "6 F at 2.44 Å [SrF₆ octahedron]", "Hg": "6 F at 2.30 Å [HgF₆ octahedron, angles 76 to 98°]", "Zn": "6 F at 2.03 Å [ZnF₆ octahedron]", "F": "1 Zn at 2.03 Å, 1 Hg at 2.30 Å and 1 Sr at 2.44 Å"}, "shortest_distances_of_other_pairs_Å": {"Hg–Zn": 3.28}, "lowest_mixture_of_other_formulas": [{"formula": "HgF2", "space_group": "Fm-3m", "share_of_atoms": 0.333, "formation_energy_eV_per_atom": -1.614, "structure_is_from": "the Materials Project"}, {"formula": "SrF2", "space_group": "Fm-3m", "share_of_atoms": 0.333, "formation_energy_eV_per_atom": -4.24, "structure_is_from": "the Materials Project"}, {"formula": "ZnF2", "space_group": "P4_2/mnm", "share_of_atoms": 0.333, "formation_energy_eV_per_atom": -2.591, "structure_is_from": "the Materials Project"}], "energy_above_that_mixture_meV_per_atom": 54}, "structure": {"cell": {"a": 5.681, "c": 10.123}, "sites": [["Sr", "2b", 0, 0, 0], ["Hg", "2c", "1/3", "2/3", 0.25], ["Zn", "2d", "2/3", "1/3", 0.25], ["F", "12i", 0.0364, 0.3687, 0.6382]], "relaxed_in": "r²SCAN", "before_relaxation": {"source": "a calculated one from the Alexandria database", "space_group": "P-31c", "cell": {"a": 5.772, "c": 10.259}, "sites": [["Sr", "2b", 0, 0, 0], ["Hg", "2c", "1/3", "2/3", 0.25], ["Zn", "2d", "2/3", "1/3", 0.25], ["F", "12i", 0.0356, 0.367, 0.6377]]}}, "notes_on_the_results": {"notes": ["Through its 6 F, Sr shares corners with 6 Hg and 6 Zn. Through its 6 F, Hg shares edges with 3 Zn, and corners with 6 Sr. Through its 6 F, Zn shares edges with 3 Hg, and corners with 6 Sr.", "The formation energy is relative to fcc Sr (ferromagnetic in r²SCAN, unlike the real metal; the moments lower that metal by about 8 meV per Sr atom), solid Hg, hcp Zn and F₂ molecules.", "No moments survive from a start with parallel spins.", "The band gap is indirect, from a point near k = (0.66, −0.33, 0.25) to Γ. The least direct gap lies at Γ. Here k is in the reciprocal axes of the conventional cell."]}, "run_times": {"relaxation_and_ground_state": ["The learned potential PET-MAD, first guess at the structure, which DFT may not use (18 atoms): 16 s on 4 vCPUs (AMD EPYC).", "r²SCAN single point, 3 runs (18 atoms): from 13 s (32 k-points) to 28 s (196 k-points) on 4 vCPUs (Intel Xeon), summing to 56 s.", "r²SCAN relaxation (18 atoms, 48 k-points, 6 steps): 11 s on 4 vCPUs (Intel Xeon).", "r²SCAN single point with band energies, 3 runs (18 atoms, 48 k-points): from 13 s (bands at 21 k-points) to 29 s (bands at 36 k-points) on 4 vCPUs (Intel Xeon), summing to 63 s.", "r²SCAN+SOC single point with band energies (18 atoms, 32 k-points, bands at 10 k-points): 17 s on 16 vCPUs (Intel Xeon).", "Together these used 14 vCPU-minutes."]}}